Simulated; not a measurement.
{"formula": "K3PuSb2Se6", "space_group": "C2/m", "property": "orbital make-up of the electronic states", "method": {"name": "r²SCAN+rVV10, with Löwdin's projections of the states", "program": "our DFT code", "known_error": "In our tests on 61 crystals, our DFT code and VASP agreed within 0.05 eV on a centre and 1 point on a share nine times in ten, but another choice of orbitals often changes a share by 10 to 60% of itself, and typically moves a centre by 0.1 eV, or by 0.3 for an early metal's d and 0.7 for a metal's p."}, "notes": ["Our DFT code projects the states on free atoms' orbitals, made orthogonal by Löwdin's method, and our own script averages over energy, so counts and shares are approximate.", "A shell's centre is the mean energy of the middle 80% of its filled states, over all its element's atoms, and its marks are the means around their 10% and 90% points. Its count includes its share of the bonds, so a formally empty shell has one too.", "Energies are from the valence-band top, and states are counted down to −12 eV, or −17 for K 3p, Pu 6d, Sb 5s, Sb 5p and Se 4p. A shell may have gaps between its marks, so its centre is a mean and needn't be a level. Weight in a distant band can pull a mark far out, and the centre too.", "In reality the 5f states of Pu are much changed by spin–orbit coupling and by correlation, which are left out, so their figures are only a rough guide.", "The shares of the highest filled and the lowest empty state are means over any states that are degenerate with them. Those within 0.3 eV can differ, since a flatter band nearby can outweigh that state.", "The rest of the states lies in shells that aren't named, such as most elements' outer s, or in no orbital, as between the atoms. Most metals' empty p shells aren't projected on, so their neighbours' counts and shares take in part of that weight.", "The d shell of Pu is wide enough to take in part of the neighbours' states, so its weight in the filled states can be too high.", "These states are calculated without spin–orbit coupling, which would split Sb 5p and Se 4p.", "The remaining notes are on the crystal's structure and ground state.", "A partly filled 5f shell has several states in r²SCAN, and a calculation can end in one that is up to 0.1 eV per atom above the lowest, with another gap and another ranking of the magnetic orders.", "r²SCAN puts the filled 5f levels of plutonium too high and the empty ones too low, so the real gap may be much wider than r²SCAN's.", "With spin–orbit coupling a gap in r²SCAN+rVV10 is usually too narrow, so it needn't be nearer the real one than the gap without.", "r²SCAN+rVV10 can choose the wrong magnetic order, or give one to a crystal that really has none."], "caution": "The crystal's structure or ground state is in some doubt; see the notes after the results.", "structure": {"cell": {"a": 7.335, "b": 12.691, "c": 7.941, "beta": 108.02}, "sites": [["K", "2a", 0, 0, 0], ["K", "4g", 0, 0.3326, 0], ["Pu", "2d", 0, 0.5, 0.5], ["Sb", "4h", 0, 0.1668, 0.5], ["Se", "4i", 0.2325, 0, 0.7113], ["Se", "8j", 0.2384, 0.3316, 0.709]], "relaxed_in": "r²SCAN+rVV10", "starting_structure": "a calculated one from the Alexandria database"}, "values": {"filled_shells": {"K 3p": {"electrons_per_atom": 6.0, "centre_eV": -14.1, "lower_mark_eV": -14.3, "upper_mark_eV": -13.8}, "Pu 6d": {"electrons_per_atom": 2.0, "centre_eV": null, "lower_mark_eV": null, "upper_mark_eV": -1.1}, "Pu 5f": {"electrons_per_atom": 5.3, "centre_eV": -0.55, "lower_mark_eV": -1.8, "upper_mark_eV": 0.0}, "Sb 5s": {"electrons_per_atom": 2.0, "centre_eV": -8.19, "lower_mark_eV": -12.2, "upper_mark_eV": -0.9}, "Sb 5p": {"electrons_per_atom": 2.3, "centre_eV": null, "lower_mark_eV": null, "upper_mark_eV": -2.9}, "Se 4p": {"electrons_per_atom": 4.7, "centre_eV": -2.44, "lower_mark_eV": -4.5, "upper_mark_eV": -1.2}}, "shares_within_0.3_eV_of_the_valence_band_top_percent": {"Pu 5f": 86, "Se 4p": 11, "Sb 5s": 1, "Sb 5p": 1, "the rest": 1}, "shares_within_0.3_eV_of_the_conduction_band_bottom_percent": {"Pu 5f": 86, "Se 4p": 9, "Sb 5p": 2, "the rest": 3}, "shares_of_the_highest_filled_state_percent": {"Pu 5f": 98, "Se 4p": 1}, "shares_of_the_lowest_empty_state_percent": {"Pu 5f": 86, "Se 4p": 8, "Sb 5p": 3, "the rest": 3}}, "ground_state": {"method": "r²SCAN+rVV10", "program": "our DFT code", "energy_above_hull_meV_per_atom": 15, "magnetic_order": "antiferromagnetic", "kind_of_order_is_decided_in_this_method": false}, "notes_on_the_results": {"notes": ["Part of Pu 6d lies far down, among the s bands, which pull its lower mark down to −12.9 eV, and can pull its centre too, which comes out at −4.78 eV, so neither is given as a value.", "Part of Sb 5p lies far down, among the s bands, which pull its lower mark down to −10.3 eV, and can pull its centre too, which comes out at −4.30 eV, so neither is given as a value.", "The highest energy at which K 3p holds most of the states is −13.95 eV, and the next band begins 0.05 eV above that.", "The remaining notes are on the crystal's structure and ground state.", "The ground state's moments on plutonium are the spins alone, without the orbital moments that spin–orbit coupling brings. The real moments on plutonium, and their order, may be quite different, or they may vanish.", "The magnetic order is undecided, since the lowest states are too close to rank with confidence.", "The ground state's band edges weren't searched for again with spin–orbit coupling, so its gap with that may be too wide."]}, "run_times": {"this_property": ["Our DFT code, r²SCAN+rVV10 single point with density of states (24 atoms, 36 k-points, 280-point k-mesh for the density of states, spin-polarised): 11 min on 16 vCPUs (Intel Xeon)."]}}